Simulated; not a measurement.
{"series": "Ir adatoms at a close-packed step of metals' bcc (110) faces", "what_changes": "the substrate's metal", "about": "These values are gathered from the members' own records, and the series may have further members that aren't given here. A pair of members is compared in the methods that have both. The methods disagree on it if two put it in opposite orders, each by more than any stated margin, and it's otherwise too close to tell if one is within that margin. Signs are counted likewise. A percentage is null where the mean size is within the margin. Agreement between methods doesn't show that they're right.", "quantities": [{"quantity": "barrier for hopping along the step's foot, in eV", "methods_and_checks": ["Plane-wave PAW in the DFT code. Sites and paths were searched on a learned potential that was corrected to each member's first method, and were converged in every semilocal one, while any hybrid's values are single points. The steps lie only four to six rows apart, and wider terraces weren't tried. That, the slab's thinness and its k-mesh can each move a small value by a large part of itself. A barrier for hopping is the highest saddle on the lowest route that was found from the adatom's lowest site to a copy of it, less that site's energy. Against 5 measured barriers along steps, r²SCAN+rVV10's median error is 35% (0.27 eV), and against 10 measured Ehrlich–Schwoebel barriers it is 0.15 eV (120% of their mean size), with 0.68 eV the worst. PBEsol's are 39% and 136%, and RPBE's 30% and 98%. Always guessing the median measured value would err by 18% and 0.05 eV (44%), so both miss our marks. It was noticed afterwards that one measured descent probably counts from a trap at the step's brink. Counted so, r²SCAN+rVV10's median error falls to 0.10 eV (85%), which still misses. Real steps have kinks, at which descent can be easier."], "members": [{"member": "V(110)", "note": "Its own record lists a doubt.", "PBEsol": 0.472, "r²SCAN+rVV10": 0.534, "RPBE": 0.471}, {"member": "Nb(110)", "note": "Its own record lists a doubt, and the adatom is only metastable on the surface.", "PBEsol": 0.572, "r²SCAN+rVV10": 0.55, "RPBE": 0.537}, {"member": "Mo(110)", "note": "Its own record lists a doubt.", "r²SCAN+rVV10": 0.688, "PBEsol": 0.672, "RPBE": 0.595}, {"member": "Ta(110)", "note": "Its own record lists a doubt.", "PBEsol": 0.704, "r²SCAN+rVV10": 0.693, "RPBE": 0.643}, {"member": "W(110)", "note": "Its own record lists a doubt.", "r²SCAN+rVV10": 0.751, "PBEsol": 0.713, "RPBE": 0.639}], "agreement": {"margin": 0.02, "all methods": {"on_each_member's_sign": {"agree": 5, "disagree": 0}, "on_each_pair's_order": {"agree": 7, "disagree": 0, "too_close_to_tell": 3}}, "r²SCAN+rVV10 against PBEsol": {"on_each_member's_sign": {"agree": 5, "disagree": 0}, "on_each_pair's_order": {"agree": 7, "disagree": 0, "too_close_to_tell": 3}, "mean_difference": 0.0166, "mean_absolute_difference_as_percent_of_the_mean_size": 4.8, "mean_absolute_difference_in_changes_between_members_as_percent_of_their_mean_size": 35.3}, "RPBE against PBEsol": {"on_each_member's_sign": {"agree": 5, "disagree": 0}, "on_each_pair's_order": {"agree": 9, "disagree": 0, "too_close_to_tell": 1}, "mean_difference": -0.0496, "mean_absolute_difference_as_percent_of_the_mean_size": 7.9, "mean_absolute_difference_in_changes_between_members_as_percent_of_their_mean_size": 31.1}}}, {"quantity": "Ehrlich–Schwoebel barrier, by a hop, in eV", "methods_and_checks": ["Plane-wave PAW in the DFT code. Sites and paths were searched on a learned potential that was corrected to each member's first method, and were converged in every semilocal one, while any hybrid's values are single points. The steps lie only four to six rows apart, and wider terraces weren't tried. That, the slab's thinness and its k-mesh can each move a small value by a large part of itself. An Ehrlich–Schwoebel barrier is the descent's saddle less that of the terrace's hop. Against 5 measured barriers along steps, r²SCAN+rVV10's median error is 35% (0.27 eV), and against 10 measured Ehrlich–Schwoebel barriers it is 0.15 eV (120% of their mean size), with 0.68 eV the worst. PBEsol's are 39% and 136%, and RPBE's 30% and 98%. Always guessing the median measured value would err by 18% and 0.05 eV (44%), so both miss our marks. It was noticed afterwards that one measured descent probably counts from a trap at the step's brink. Counted so, r²SCAN+rVV10's median error falls to 0.10 eV (85%), which still misses. Real steps have kinks, at which descent can be easier."], "members": [{"member": "V(110)", "note": "Its own record lists a doubt.", "PBEsol": 1.411, "RPBE": 1.383}, {"member": "Nb(110)", "note": "Its own record lists a doubt, and the adatom is only metastable on the surface.", "PBEsol": 1.044, "r²SCAN+rVV10": 1.1, "RPBE": 0.909}, {"member": "Mo(110)", "note": "Its own record lists a doubt.", "r²SCAN+rVV10": 0.64, "PBEsol": 0.628, "RPBE": 0.459}, {"member": "Ta(110)", "note": "Its own record lists a doubt.", "RPBE": 0.913}, {"member": "W(110)", "note": "Its own record lists a doubt.", "r²SCAN+rVV10": 0.541, "PBEsol": 0.532, "RPBE": 0.375}]}, {"quantity": "Ehrlich–Schwoebel barrier, by exchange, in eV", "methods_and_checks": ["Plane-wave PAW in the DFT code. Sites and paths were searched on a learned potential that was corrected to each member's first method, and were converged in every semilocal one, while any hybrid's values are single points. The steps lie only four to six rows apart, and wider terraces weren't tried. That, the slab's thinness and its k-mesh can each move a small value by a large part of itself. An Ehrlich–Schwoebel barrier is the descent's saddle less that of the terrace's hop. Against 5 measured barriers along steps, r²SCAN+rVV10's median error is 35% (0.27 eV), and against 10 measured Ehrlich–Schwoebel barriers it is 0.15 eV (120% of their mean size), with 0.68 eV the worst. PBEsol's are 39% and 136%, and RPBE's 30% and 98%. Always guessing the median measured value would err by 18% and 0.05 eV (44%), so both miss our marks. It was noticed afterwards that one measured descent probably counts from a trap at the step's brink. Counted so, r²SCAN+rVV10's median error falls to 0.10 eV (85%), which still misses. Real steps have kinks, at which descent can be easier."], "members": [{"member": "V(110)", "note": "Its own record lists a doubt.", "PBEsol": 0.003, "RPBE": 0.118}, {"member": "Nb(110)", "note": "Its own record lists a doubt, and the adatom is only metastable on the surface.", "PBEsol": -0.112, "r²SCAN+rVV10": -0.124, "RPBE": 0.094}, {"member": "Mo(110)", "note": "Its own record lists a doubt.", "r²SCAN+rVV10": 0.344, "PBEsol": 0.236, "RPBE": 0.329}, {"member": "Ta(110)", "note": "Its own record lists a doubt.", "PBEsol": 0.0, "RPBE": 0.181}, {"member": "W(110)", "note": "Its own record lists a doubt.", "r²SCAN+rVV10": 0.756, "PBEsol": 0.641, "RPBE": 0.721}]}, {"quantity": "energy at the step's foot, from the terrace, in eV", "methods_and_checks": ["Plane-wave PAW in the DFT code. Sites and paths were searched on a learned potential that was corrected to each member's first method, and were converged in every semilocal one, while any hybrid's values are single points. The steps lie only four to six rows apart, and wider terraces weren't tried. That, the slab's thinness and its k-mesh can each move a small value by a large part of itself. It is negative where the step's foot binds the adatom more strongly than the terrace does. It wasn't checked against measurements."], "members": [{"member": "V(110)", "note": "Its own record lists a doubt.", "PBEsol": -0.753, "RPBE": -0.489}, {"member": "Fe(110)", "note": "Its own record lists a doubt, and the adatom is only metastable on the surface.", "RPBE": -0.522, "r²SCAN+rVV10": -0.578}, {"member": "Nb(110)", "note": "Its own record lists a doubt, and the adatom is only metastable on the surface.", "PBEsol": -0.778, "r²SCAN+rVV10": -0.724, "RPBE": -0.549}, {"member": "Mo(110)", "note": "Its own record lists a doubt.", "r²SCAN+rVV10": -0.36, "PBEsol": -0.419, "RPBE": -0.218}, {"member": "Ta(110)", "note": "Its own record lists a doubt."}, {"member": "W(110)", "note": "Its own record lists a doubt.", "r²SCAN+rVV10": -0.204, "PBEsol": -0.256, "RPBE": -0.059}]}, {"quantity": "adsorption energy at the step's foot, in eV", "methods_and_checks": ["Plane-wave PAW in the DFT code. Sites and paths were searched on a learned potential that was corrected to each member's first method, and were converged in every semilocal one, while any hybrid's values are single points. The steps lie only four to six rows apart, and wider terraces weren't tried. That, the slab's thinness and its k-mesh can each move a small value by a large part of itself. An adsorption energy is from the clean slab and the free atom, and is negative where the atom binds. Against 26 measured adsorption energies of metal atoms, nearly all on metals, r²SCAN+rVV10's median error is 26% (0.53 eV; always guessing the measured median gives 15%), and it binds too strongly in 21. That misses our mark of 10%."], "members": [{"member": "V(110)", "note": "Its own record lists a doubt.", "PBEsol": -9.441, "r²SCAN+rVV10": -8.533, "RPBE": -7.827}, {"member": "Fe(110)", "note": "Its own record lists a doubt, and the adatom is only metastable on the surface.", "RPBE": -6.417, "r²SCAN+rVV10": -7.535}, {"member": "Nb(110)", "note": "Its own record lists a doubt, and the adatom is only metastable on the surface.", "PBEsol": -9.04, "r²SCAN+rVV10": -8.392, "RPBE": -7.49}, {"member": "Mo(110)", "note": "Its own record lists a doubt.", "r²SCAN+rVV10": -7.765, "PBEsol": -8.537, "RPBE": -6.894}, {"member": "Ta(110)", "note": "Its own record lists a doubt.", "PBEsol": -9.522, "r²SCAN+rVV10": -8.968, "RPBE": -7.973}, {"member": "W(110)", "note": "Its own record lists a doubt.", "r²SCAN+rVV10": -8.007, "PBEsol": -8.743, "RPBE": -7.105}], "agreement": {"margin": 0.02, "all methods": {"on_each_member's_sign": {"agree": 6, "disagree": 0}, "on_each_pair's_order": {"agree": 15, "disagree": 0}}, "RPBE against r²SCAN+rVV10": {"on_each_member's_sign": {"agree": 6, "disagree": 0}, "on_each_pair's_order": {"agree": 15, "disagree": 0}, "mean_difference": 0.916, "mean_absolute_difference_as_percent_of_the_mean_size": 11.2, "mean_absolute_difference_in_changes_between_members_as_percent_of_their_mean_size": 24.7}, "PBEsol against r²SCAN+rVV10": {"on_each_member's_sign": {"agree": 5, "disagree": 0}, "on_each_pair's_order": {"agree": 10, "disagree": 0}, "mean_difference": -0.724, "mean_absolute_difference_as_percent_of_the_mean_size": 8.7, "mean_absolute_difference_in_changes_between_members_as_percent_of_their_mean_size": 28.4}}}]}